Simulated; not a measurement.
{"formula": "BiAs3S6", "space_group": "P2_1/m", "property": "band gap", "method": {"name": "HSE06, without phonons or spin–orbit coupling, but for the values that name the coupling", "program": "dft", "known_error": "In our tests on 150 semiconductors to which it gave 1 to 4 eV, HSE06 missed the measured gap by 0.3 eV on average, and was up to about 1 eV too narrow in ionic ones."}, "notes": ["HSE06's band edges were sought on its k-mesh, at points where the ground state's bands lie at or near their edges, and where its own levels pointed to a narrower gap. So a place that symmetry doesn't fix is usually taken from those bands, and is only rough.", "The change that spin–orbit coupling makes to the gap is from HSE06 made self-consistent with it.", "In our tests on 16 gaps under 4 eV, HSE06 with the coupling was 0.2 eV narrower than measured on average, and it can be 1 eV narrower in an ionic crystal.", "Coordinates of k are in the reciprocal axes of the conventional cell."], "structure": {"cell": {"a": 11.305, "b": 3.684, "c": 11.521, "beta": 108.84}, "sites": [["Bi", "2e", 0.1751, 0.25, 0.0098], ["As", "2e", 0.3634, 0.25, 0.4468], ["As", "2e", 0.6052, 0.25, 0.1347], ["As", "2e", 0.9177, 0.25, 0.6611], ["S", "2e", 0.1402, 0.25, 0.4805], ["S", "2e", 0.2471, 0.25, 0.8016], ["S", "2e", 0.5612, 0.25, 0.4012], ["S", "2e", 0.603, 0.25, 0.9392], ["S", "2e", 0.7458, 0.25, 0.7227], ["S", "2e", 0.9775, 0.25, 0.1246]], "relaxed_in": "r²SCAN+rVV10", "starting_structure": "a calculated one from the Alexandria database"}, "values": {"band_gap_eV": 1.41, "gap_type": "indirect", "valence_top_at": "near k = (0.56, 0.14, −0.43)", "conduction_bottom_at": "zone-boundary point k = (0, 0, 0.5)", "least_direct_gap_eV": 1.53, "least_direct_gap_at": "zone-boundary point k = (0, 0, 0.5)", "band_gap_with_spin_orbit_eV": 1.29, "least_direct_gap_with_spin_orbit_eV": 1.43}, "ground_state": {"method": "r²SCAN+rVV10", "program": "dft", "energy_above_hull_meV_per_atom": 59, "band_gap_eV": 0.99, "band_gap_with_spin_orbit_eV": 0.9, "magnetic_order": "none"}, "run_times": {"this_property": ["HSE06 single point with band energies (20 atoms, 32 k-points, bands at 2 k-points): 33 s on 32 vCPUs (AMD EPYC).", "HSE06 single point with band energies (20 atoms, 15 k-points, bands at 3 k-points): 27 s on 16 vCPUs (AMD EPYC).", "HSE06+SOC single point with band energies (20 atoms, 15 k-points, bands at 3 k-points): 2.5 min on 32 vCPUs (AMD EPYC).", "Together these used 1.7 vCPU-hours."]}}